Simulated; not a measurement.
{"formula": "Pa2ICl8", "space_group": "C2/m", "property": "electric field gradients and quadrupole couplings", "method": {"name": "r²SCAN+rVV10", "program": "dft", "known_error": "In our tests on 74 crystals, none a known magnet or with a U, 83 quadrupole couplings lay typically 10% from the measured ones, but small ones can be far off, and in four salts with nearly degenerate d orbitals Fe's Mössbauer splittings were mostly 1.6 to 3 times too large."}, "notes": ["The gradients are for atoms at rest. Vzz is the tensor's principal value of largest size. A coupling is the size of eQVzz/h, for the isotope's tabulated quadrupole moment Q (Stone, IAEA, INDC(NDS)-0833, 2021). A site's number counts its element's sites in the structure's order.", "Spin–orbit coupling is left out, which can move the gradients at and beside Pa and I. In our tests it moved some heavy elements' by next to nothing, and Bi's in Bi₂Se₃ by over half.", "The gradients are those of the magnetic state, whose order, uneven filling of the orbitals or slight distortion can give a site a gradient or an asymmetry that the structure's symmetry forbids. Where it makes a site's atoms differ, the largest is given. An NQR line leaves out the hyperfine field of that order, which would split it.", "The remaining notes are on the crystal's structure and ground state.", "Few compounds of Pa have been made, so a missing competing phase is likelier than usual.", "A partly filled 5f shell has several states in r²SCAN, and a calculation can end in one that is up to 0.1 eV per atom above the lowest, with another gap and another ranking of the magnetic orders.", "r²SCAN puts the filled 5f levels of protactinium too high and the empty ones too low, so the real gap may be much wider than r²SCAN's, as it was by 1.5 to 2 eV in our tests of three dioxides.", "With spin–orbit coupling a gap in r²SCAN+rVV10 is usually too narrow, so it needn't be nearer the real one than the gap without.", "r²SCAN+rVV10 can choose the wrong magnetic order, or give one to a crystal that really has none."], "caution": "Some of these results are doubtful; see the notes after them.", "structure": {"cell": {"a": 7.428, "b": 11.282, "c": 9.377, "beta": 100.5}, "sites": [["Pa", "4i", 0.1395, 0, 0.7088], ["I", "2a", 0, 0, 0], ["Cl", "4i", 0.2145, 0, 0.4397], ["Cl", "4i", 0.4732, 0, 0.8127], ["Cl", "8j", 0.1266, 0.222, 0.7029]], "relaxed_in": "r²SCAN+rVV10", "starting_structure": "a calculated one from the Alexandria database"}, "values": {"sites": {"Pa": {"Vzz_1e21_V_per_m2": null}, "I": {"Vzz_1e21_V_per_m2": 28.6, "asymmetry": 0.21, "isotope": "127I", "quadrupole_coupling_size_MHz": 475, "highest_NQR_line_MHz": 141}, "Cl1": {"Vzz_1e21_V_per_m2": -5.97, "asymmetry": 0.48, "Vzz_axis": "along b", "isotope": "35Cl", "quadrupole_coupling_size_MHz": 11.8, "highest_NQR_line_MHz": 6.12}, "Cl2": {"Vzz_1e21_V_per_m2": -2.34, "asymmetry": 0.83, "Vzz_axis": "along b", "isotope": "35Cl", "quadrupole_coupling_size_MHz": 4.62, "highest_NQR_line_MHz": 2.56}, "Cl3": {"Vzz_1e21_V_per_m2": 2.28, "asymmetry": 0.78, "Vzz_axis": "towards a neighbouring Pa", "isotope": "35Cl", "quadrupole_coupling_size_MHz": 4.51, "highest_NQR_line_MHz": 2.47}}}, "ground_state": {"method": "r²SCAN+rVV10", "program": "dft", "energy_above_hull_meV_per_atom": 96, "magnetic_order": "ferromagnetic", "kind_of_order_is_decided_in_this_method": false}, "notes_on_the_results": {"notes": ["In 10²¹ V/m², Vzz comes out as +33.3 (asymmetry 0.50) at Pa. That isn't given as a value, since the f shell may be partly filled, and this calculation can't be relied on for which of its orbitals are filled.", "By Löwdin's projections, Cl1's p orbital along the axis of Vzz holds 1.81 electrons, and the two across it 1.71 each on average; Cl2's p orbital along the axis of Vzz holds 1.78 electrons, and the two across it 1.73 each on average; Cl3's p orbital along the axis of Vzz holds 1.69 electrons, and the two across it 1.77 each on average. These counts move charge from anions to cations, so they compare only between sites with like neighbours, and to about 0.03 electron. In our tests an imbalance of under 0.2 electron followed the gradient poorly.", "Where the asymmetry is near 1, Vzz's sign and axis say little.", "The remaining notes are on the crystal's structure and ground state.", "The ground state's moments on protactinium are the spins alone, without the orbital moments that spin–orbit coupling brings. The real moments on protactinium, and their order, may be quite different, or they may vanish.", "The magnetic order is undecided, since the lowest states are too close to rank with confidence."]}, "run_times": {"this_property": ["r²SCAN+rVV10 single point with electric field gradients (11 atoms, 240 k-points, spin-polarised): 35 s on 16 vCPUs (AMD EPYC).", "r²SCAN+rVV10 single point (11 atoms, 240 k-points, spin-polarised): 96 s on 16 vCPUs (Intel Xeon).", "Together these used 35 vCPU-minutes."]}}